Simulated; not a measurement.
{"formula": "Nb4Mo3Fe", "space_group": "Pmmm", "property": "relaxed structure and formation energy", "method": {"name": "r²SCAN", "program": "dft", "known_error": "On magnetic metals in our tests, it missed measured formation enthalpies by 0.08 eV per atom and volumes by 2% on average. Its competing phases and elements may have used any of our builds. Put on one zero, their energies agreed within 0.13 meV per atom in nine of ten, but about one magnetic run in fifty ended in another state."}, "notes": ["A learned potential took the relaxation's first steps, and DFT finished it. No distortion of lower symmetry was looked for, except any that an order of spins or orbitals brings, so the crystal may be unstable against one.", "The hull is built from a list of measured and predicted phases of these elements, in the same method. Most of those were relaxed by a learned potential and then loosely by DFT, which in a few left the potential's cell as it was.", "In our tests the cohesive energies of 22 transition metals missed by 0.4 eV per atom on average, and a compound carries its elements' errors in proportion.", "The states at the Fermi level are averaged over about 0.1 eV.", "A label such as Nb1 counts that element's sites, in the structure's order.", "The formation energy is relative to bcc Nb, bcc Mo and ferromagnetic bcc Fe.", "Our list of phases has no other structure of this formula, so none was compared.", "r²SCAN puts the magnetic metals Cr, Fe and Co too low in energy beside many of their compounds, so one that has been made can seem unstable, most of all where that element is among its competing phases. In our tests, the formation energies of CoSb, Co₂P, Zr₂Co, HfCo₂, FeGe, FeSi and Cr₃Si lay about 0.1 to 0.2 eV per atom above measured ones, but those of Pt's alloys with Cr or Fe (CrPt₃, FePt, FePt₃ and Fe₃Pt) lay about as far below.", "r²SCAN can give a metal moments that are too large, or that the real one lacks, and can choose the wrong order."], "structure": {"cell": {"a": 3.208, "b": 4.51, "c": 8.985}, "sites": [["Nb", "1a", 0, 0, 0], ["Nb", "1c", 0, 0, 0.5], ["Nb", "2r", 0, 0.5, 0.2552], ["Mo", "1f", 0.5, 0.5, 0], ["Mo", "2s", 0.5, 0, 0.2558], ["Fe", "1h", 0.5, 0.5, 0.5]], "relaxed_in": "r²SCAN", "before_relaxation": {"source": "a calculated one from the Alexandria database", "space_group": "Pmmm", "cell": {"a": 3.209, "b": 4.533, "c": 9.02}, "sites": [["Nb", "1a", 0, 0, 0], ["Nb", "1c", 0, 0, 0.5], ["Nb", "2r", 0, 0.5, 0.2573], ["Mo", "1f", 0.5, 0.5, 0], ["Mo", "2s", 0.5, 0, 0.256], ["Fe", "1h", 0.5, 0.5, 0.5]]}}, "values": {"formation_energy_eV_per_atom": -0.062, "energy_above_hull_meV_per_atom": 46, "cohesive_energy_eV_per_atom": 5.97, "band_gap_eV": 0.0, "states_at_fermi_level_per_eV_per_atom": 0.68, "unenhanced_sommerfeld_coefficient_mJ_per_K2_per_mol_of_atoms": 1.6, "density_g_per_cm3": 9.14, "volume_Å3_per_atom": 16.25, "magnetic_order": "antiferromagnetic", "kind_of_order_is_decided_in_this_method": true, "net_moment_μB_per_formula_unit": 0.0, "dimensions_of_bonding": 3, "is_polar": false, "nearest_neighbours_Å": {"Nb–Fe": 2.72, "Nb–Mo": 2.72}, "neighbours": {"Nb1": "8 Mo (4 at 2.77 and 4 at 2.80 Å) and 6 Nb (2 at 3.21 and 4 at 3.22 Å)", "Nb2": "4 Mo at 2.72 Å, 4 Fe at 2.77 Å and 6 Nb (4 at 3.15 and 2 at 3.21 Å)", "Nb3": "2 Fe at 2.72 Å, 6 Mo (4 at 2.77 and 2 at 2.80 Å) and 6 Nb (2 at 3.15, 2 at 3.21 and 2 at 3.22 Å)", "Mo1": "8 Nb (4 at 2.77 and 4 at 2.80 Å) and 6 Mo (2 at 3.21 and 4 at 3.22 Å)", "Mo2": "8 Nb (2 at 2.72, 4 at 2.77 and 2 at 2.80 Å), 2 Fe at 3.15 Å and 4 Mo (2 at 3.21 and 2 at 3.22 Å)", "Fe": "8 Nb (4 at 2.72 and 4 at 2.77 Å), 4 Mo at 3.15 Å and 2 Fe at 3.21 Å"}, "lowest_mixture_of_other_formulas": [{"formula": "Nb5Mo4", "space_group": "P-3m1", "share_of_atoms": 0.844, "formation_energy_eV_per_atom": -0.125, "structure_is_by_analogy": true}, {"formula": "NbFe5", "space_group": "F-43m", "share_of_atoms": 0.139, "formation_energy_eV_per_atom": -0.019, "structure_is_from": "Alexandria"}, {"formula": "Nb6Fe7", "space_group": "R-3m", "share_of_atoms": 0.018, "formation_energy_eV_per_atom": -0.033, "structure_is_from": "the Materials Project"}], "energy_above_that_mixture_meV_per_atom": 46}, "run_times": {"relaxation_and_ground_state": ["The learned potential PET-OMat, first guess at the structure, which DFT may not use (8 atoms): 8 s on 4 vCPUs (AMD EPYC).", "r²SCAN single point, 8 runs (8 atoms): from 8 s (64 k-points, spin-polarised) to 36 s (288 k-points, spin-polarised, light settings) on 4 vCPUs, summing to 2.7 min.", "r²SCAN single point, 14 runs (spin-polarised): from 7 s (16 atoms, 108 k-points, light settings) to 40 s (16 atoms, 135 k-points, light settings) on 16 vCPUs, summing to 4.2 min.", "r²SCAN relaxation, 2 runs (spin-polarised, 5 steps): 13 s (8 atoms, 288 k-points) and 1.8 min (16 atoms, 320 k-points) on 16 vCPUs.", "r²SCAN single point, 2 runs (8 atoms, spin-polarised, light settings): 64 s (216 k-points) and 72 s (224 k-points) on 4 vCPUs (Intel Xeon).", "r²SCAN single point with band energies (16 atoms, 320 k-points, bands at 186 k-points, spin-polarised): 67 s on 16 vCPUs (Intel Xeon).", "Together these used 2.3 vCPU-hours."]}}